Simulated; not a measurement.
{"material": "amorphous Si₅₆B₂₃P₁₆Ge₅ oxide", "family": "silicate glasses and oxynitrides", "design": {"base": "Si", "second": "B", "second_percent": 23, "third": "P", "third_percent": 16, "fourth": "Ge", "fourth_percent": 5, "nitrogen": 0}, "nominal_atomic_percent": {"B": 7.76, "Ge": 1.69, "O": 66.27, "P": 5.4, "Si": 18.89}, "method": "The learned potential PET-MAD-S 1.6 cooled 6 melts of about 101 atoms (starting temperature 4200 to 4500 K) at 120 K/ps, with its pressure corrected to DFT's, to 45% of their starting temperature, and then to 300 K in a few ps. r²SCAN+rVV10 then relaxed each glass's atoms and volume at 0 K. Springs kept the hot anions from pairing. So fast a quench leaves more disorder than a real glass has, and the composition may really crystallise or unmix. VASP then calculated the cells in r²SCAN+rVV10 at one k-point, without spin. A cell counts as relaxed if no force is over 0.15 eV/Å. A learned potential proposes how the ions follow a strain or a field, and directions in which it slides are pinned. That can leave one cell's modulus a fifth too high. The moduli are Voigt's averages, an upper bound. Neighbours are counted within 1.32 times the cation's usual distance to its three nearest anions, and their means are over the cations. The mean bond length averages each kind of bond's median. The formation energy is from the elements' crystals and molecules, whose runs had their own cutoff and k-meshes, with no correction. The electrons' responses are plain r²SCAN's. The spectrum is of independent electrons on a finer mesh, with the empty bands raised by HSE06's shift. Tauc's line is fitted where α is 30,000 to 200,000 per cm, and no gap is given where it ends well below the cells' lowest transitions. The index is at 633 nm, from ε∞ in a finite field, with that spectrum's dispersion.", "check_against_measurements": {"summary": "Against measurements on dense films and bulk glasses of oxides and oxynitrides, this method's mean error, and its root-mean-square error in a change, were: density 1% low and 5% (45 cases); Young's modulus 18% low and 21% (29 cases); index 1% high and 3% (34 cases); dielectric constant κ 3% low and 37% (76 cases); Tauc gap 13% low and 23% (31 cases, and 1 with no value). Over amorphous materials of all sorts, they were 1% high and 2% for 50 bond lengths, and 1% high and 13% for 53 coordination numbers. No formation energy or thermal conductivity was compared.", "properties": {"density": {"bar": "met", "least_change_taken_as_resolved": "12%"}, "Young's modulus": {"bar": "missed, with an error in a change of 21% (23% among films), against a bar of 11% and 64% for predicting no change", "least_change_taken_as_resolved": "26%"}, "refractive index": {"bar": "missed, with an error in a change of 4.1% among films, against a bar of 3.5% and 19% for predicting no change", "least_change_taken_as_resolved": "7%"}, "dielectric constant κ": {"bar": "missed, with an error in a change of 37% (45% among films), against a bar of 15% and 90% for predicting no change", "least_change_taken_as_resolved": "45%"}, "Tauc gap": {"bar": "missed, with an error in a change of 23%, against a bar of 9% and 39% for predicting no change", "least_change_taken_as_resolved": "26%"}, "mean bond length": {"bar": "missed, with an error in a change of 2.7% among films, against a bar of 2% and 22% for predicting no change", "least_change_taken_as_resolved": "4%"}, "mean coordination number": {"bar": "missed, with an error in a change of 13% (15% among films), against a bar of 10% and 69% for predicting no change", "least_change_taken_as_resolved": "17%"}}}, "density_g_per_cm3": {"mean": 2.257, "standard_error": 0.041, "cells": 6}, "youngs_modulus_gpa": {"mean": 48.682, "standard_error": 0.94, "cells": 6}, "refractive_index": {"mean": 1.472, "standard_error": 0.01, "cells": 4}, "static_dielectric_constant": {"mean": 3.889, "standard_error": 0.095, "cells": 4}, "tauc_gap_ev": {"mean": 6.784, "standard_error": 0.07, "cells": 4}, "mean_coordination": {"mean": 3.819, "standard_error": 0.015, "cells": 6}, "mean_bond_length_angstrom": {"mean": 1.568, "standard_error": 0.002, "cells": 6}, "formation_energy_ev_per_atom": {"mean": -2.677, "standard_error": 0.006, "cells": 6}, "reuss_lower_bound_on_youngs_modulus_gpa": 36.196, "neighbours": {"B": {"O": {"number": 3.106, "median_distance_angstrom": 1.369}}, "Ge": {"O": {"number": 4.3, "median_distance_angstrom": 1.756}}, "O": {"B": {"number": 0.364, "median_distance_angstrom": 1.369}, "Ge": {"number": 0.107, "median_distance_angstrom": 1.756}, "P": {"number": 0.329, "median_distance_angstrom": 1.546}, "Si": {"number": 1.142, "median_distance_angstrom": 1.619}}, "P": {"O": {"number": 4.0, "median_distance_angstrom": 1.546}}, "Si": {"O": {"number": 4.018, "median_distance_angstrom": 1.619}}}, "spectrum": {"note": "Near and below the gap it includes the defect states that so fast a quench leaves.", "photon_energy_ev": [5.8, 6.3, 6.8, 7.3, 7.8, 8.3, 8.8, 9.3, 9.8], "epsilon_2": [0.002, 0.018, 0.025, 0.044, 0.119, 0.206, 0.352, 0.481, 0.748]}, "notes_on_the_results": {"remarks": ["HSE06's highest filled and lowest empty levels at Γ, which may be a defect's, lie 6.02, 4.35, 6.42, 6.48 eV apart in the cells. It puts the six levels on each side of the gap 1.17 eV further apart, on average, than r²SCAN does.", "Tauc's line is fitted to the cells' mean r²SCAN spectrum of independent electrons, raised by that much, where α is 30,000 to 200,000 cm⁻¹. α first reaches 10,000 cm⁻¹ at 7.30 eV and 100,000 cm⁻¹ at 9.00 eV.", "The cells' own indices are 1.449, 1.495, 1.482, 1.461, and those cells' mean density is 2.244 g/cm³."]}, "run_times": ["melt and quench on the learned potential PET-MAD-S 1.6 (with VASP's single points, to correct its pressure), 6 runs (98 to 104 atoms): 10,829 to 18,077 s each on 4 vCPUs (AMD EPYC).", "r²SCAN+rVV10 relaxation in VASP, 6 runs (98 to 104 atoms): 428 to 3,173 s each on 16 vCPUs (AMD EPYC, Intel Xeon).", "r²SCAN response to a field in VASP, 4 runs (98 to 103 atoms): 1,291 to 1,854 s each on 16 vCPUs (AMD EPYC, Intel Xeon).", "r²SCAN response to a field in VASP (again, by damped steps, as the Born charges had missed their sum rule), 3 runs (98 to 103 atoms): 1,855 to 3,766 s each on 16 vCPUs (AMD EPYC, Intel Xeon).", "r²SCAN+rVV10 force constants in VASP, 4 runs (98 to 103 atoms): 1,268 to 1,787 s each on 16 vCPUs (AMD EPYC, Intel Xeon).", "r²SCAN+rVV10 elastic constants in VASP, 6 runs (98 to 104 atoms): 1,467 to 2,840 s each on 16 vCPUs (AMD EPYC, Intel Xeon).", "HSE06 levels in VASP, 4 runs (98 to 103 atoms): 116 to 231 s each on 16 vCPUs (AMD EPYC, Intel Xeon).", "r²SCAN optical spectrum in VASP, 4 runs (98 to 103 atoms): 625 to 752 s each on 16 vCPUs (AMD EPYC, Intel Xeon)."]}